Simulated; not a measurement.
{"formula": "BaZnIrO5", "space_group": "C2/c", "property": "band gap and magnetic moments under pressure", "method": {"name": "r²SCAN, from cells of slightly less and more volume with the shape and atoms relaxed, at 0 K", "program": "dft", "known_error": "In our tests of r²SCAN on nine mostly stiff crystals without moments, the gap's dE/d ln V was on average 1.0 eV from the measured one and its dE/dP 7 meV per GPa, though a soft crystal's error per GPa can be many times that, and those tests say nothing of a magnet's slopes."}, "notes": ["The slopes leave out spin–orbit coupling, which can change them.", "The remaining notes are on the crystal's structure and ground state.", "With spin–orbit coupling a gap in r²SCAN is usually too narrow, so it needn't be nearer the real one than the gap without.", "The magnetic orders were compared without spin–orbit coupling, which is strong on Ir, and can change which is lowest.", "r²SCAN can choose the wrong magnetic order, or give one to a crystal that really has none."], "caution": "Some of these results are doubtful; see the notes after them.", "structure": {"cell": {"a": 6.811, "b": 9.579, "c": 7.312, "beta": 111.02}, "sites": [["Ba", "4e", 0, 0.3386, 0.25], ["Zn", "4e", 0, 0.691, 0.25], ["Ir", "4a", 0, 0, 0], ["O", "4e", 0, 0.0591, 0.25], ["O", "8f", 0.0928, 0.1858, 0.5896], ["O", "8f", 0.2111, 0.4361, 0.9287]], "relaxed_in": "r²SCAN", "starting_structure": "a calculated one from the Alexandria database"}, "values": {"gap_slope_with_pressure_meV_per_GPa": -5.9, "gap_slope_with_log_volume_eV": 0.5, "least_direct_gap_slope_with_log_volume_eV": 1.15, "log_moment_slope_with_log_volume": 0.64, "hydrostatic_bulk_modulus_GPa": 84.6}, "ground_state": {"method": "r²SCAN", "program": "dft", "energy_above_hull_meV_per_atom": 61, "band_gap_eV": 0.5, "band_gap_with_spin_orbit_eV": 0.3, "magnetic_order": "antiferromagnetic"}, "notes_on_the_results": {"notes": ["With 2% less and more volume (steps of 0.02 in ln V), and the shape and atoms relaxed, in the same magnetic order, the pressure changes by +1.79 and −1.60 GPa, which is a bulk modulus of 84.6 GPa. Each 1% of volume changes a by 0.79%, b by 0.22% and c by 0.36%, and the angles too.", "The r²SCAN gap changes by −11 meV when squeezed and by +9 meV when stretched, so dE/d ln V is 0.50 eV and dE/dP is −5.9 meV per GPa.", "The least direct gap changes by −25 meV when squeezed and by +21 meV when stretched, so its dE/d ln V is 1.15 eV and its dE/dP is −13.6 meV per GPa.", "The integral of the spin density's size, which is 0.31 μB per atom, changes by −1.23% when squeezed and by +1.32% when stretched, so d ln m/d ln V is 0.64.", "Its elastic constants didn't settle whether the structure is mechanically stable, and these results are for it with its symmetry kept.", "A slope of under 1 eV in the volume is within the method's error, so even its sign is unsure.", "The remaining notes are on the crystal's structure and ground state.", "The ground state's band edges weren't searched for again with spin–orbit coupling, so its gap with that may be too wide.", "Without a U, the gap in r²SCAN of a compound with moments on an open d shell can be several times too narrow."]}, "run_times": {"this_property": ["r²SCAN relaxation in a fixed cell, 7 runs (32 atoms, 90 k-points, spin-polarised): from 35 s (1 step) to 60 s (5 steps) on 16 vCPUs (AMD EPYC), summing to 5.6 min.", "r²SCAN single point with band energies, 3 runs (32 atoms, 90 k-points, bands at 39 k-points, spin-polarised): 35 to 38 s each on 16 vCPUs (AMD EPYC), summing to 1.8 min.", "Together these used 2.0 vCPU-hours."]}}